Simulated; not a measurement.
{"formula": "Cs3(BF4)F2", "space_group": "Cmc2_1", "property": "effective masses", "method": {"name": "r²SCAN without spin–orbit coupling or phonons, as the bare bands' conductivity masses, averaged over each edge's carriers at 300 K", "program": "The DFT code and BoltzTraP2 26.3.1", "known_error": "We have no test on bands as narrow as its holes', whose masses depend strongly on the functional, and whose real carriers often hop as small polarons, while in our tests the electrons' masses of 12 semiconductors were 8% off HSE06's."}, "notes": ["A carrier's mass is the harmonic mean over directions.", "The distance to the next band is the least at one k-point, among the states within 0.1 eV of the edge.", "A density-of-states mass gives the effective density of states at 300 K, and can lie under the conductivity mass where a band isn't parabolic.", "Values are capped at 50 mₑ. A heavier mass is only rough, and the interpolation's noise can make it far too light.", "Coordinates of k are in the reciprocal axes of the conventional cell.", "The remaining notes are on the crystal's structure and ground state.", "The gap of a halide in r²SCAN is typically 25 to 35% too narrow, by our tests."], "caution": "The crystal's structure or ground state is in some doubt; see the notes after the results.", "structure": {"cell": {"a": 11.231, "b": 12.819, "c": 6.869}, "sites": [["Cs", "4a", 0, 0.0983, 0], ["Cs", "8b", 0.1963, 0.3892, 0.0434], ["B", "4a", 0, 0.324, 0.5837], ["F", "4a", 0, 0.3263, 0.3801], ["F", "4a", 0, 0.4266, 0.6576], ["F", "8b", 0.1019, 0.2719, 0.652], ["F", "8b", 0.1666, 0.0157, 0.2702]], "relaxed_in": "r²SCAN", "starting_structure": "a calculated one from the Alexandria database"}, "values": {"electron_mass_mₑ": 0.57, "electron_masses_by_direction_mₑ": {"along b": 0.53, "along c": 0.59, "along a": 0.59}, "electron_density_of_states_mass_mₑ": 0.56, "effective_density_of_conduction_states_at_300_K_per_cm3": 1.1e+19, "conduction_bottom_at": "Γ", "distance_to_the_next_conduction_band_eV": 1.27, "hole_mass_mₑ": 20, "hole_masses_by_direction_mₑ": {"along c": 6.7, "along a": "over 50", "along b": "over 50"}, "hole_density_of_states_mass_mₑ": 16, "effective_density_of_valence_states_at_300_K_per_cm3": 1.6e+21, "valence_top_at": "zone-boundary point k = (0, 1, 0)", "distance_to_the_next_valence_band_eV": 0.0}, "ground_state": {"method": "r²SCAN", "program": "dft", "energy_above_hull_meV_per_atom": 55, "magnetic_order": "none"}, "notes_on_the_results": {"notes": ["The valence band comes within 0.02 eV of its top at Γ too.", "Holes, whose edge lies at the zone-boundary point k = (0, 1, 0): 6.65 mₑ along c, 750 along a and 1200 along b, with a harmonic mean of 19.7. Their band comes within 0.02 eV of that edge at Γ, where the gap counts as direct. Their density-of-states mass, with all bands and valleys, is 15.9 mₑ. At the edge's own wavevector, the next band lies 0.08 eV lower. Among the states within 0.1 eV of the edge, that vertical distance falls to zero.", "The remaining notes are on the crystal's structure and ground state.", "The crystal's relaxation moved far from the starting structure.", "Started from a learned potential's guess instead, DFT relaxes the crystal into another form, with space group Cmc2_1 and 22.15 Å³ per atom, which is 18 meV per atom lower, and which the energy above the hull doesn't count."]}, "run_times": {"this_property": ["r²SCAN single point with band energies, 5 runs (20 atoms, 24 k-points): from 18 s (bands at 27 k-points) to 68 s (bands at 320 k-points) on 16 vCPUs (Intel Xeon), summing to 3.9 min.", "r²SCAN single point with band energies (20 atoms, 24 k-points, bands at 1 k-point): 24 s on 4 vCPUs (Intel Xeon).", "BoltzTraP2, band interpolation and Boltzmann transport (20 atoms, 13 bands, 228 irreducible k-points): 4 s on 4 vCPUs (Intel Xeon).", "Together these used 63 vCPU-minutes."]}}